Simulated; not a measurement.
{"material": "amorphous SiO₂/largely crystalline HfO₂ with an oxide layer of 75% Nb and 25% Be", "family": "dipole layers between amorphous silica and largely crystalline hafnia", "design": {"dopant": "Nb", "codopant": "Be", "share": 25}, "added_cations_1e14_per_cm2": {"Be": 1.81, "Nb": 5.44}, "method": "Learned potentials made this structure. NEP89 quenched the two films, and PET-MAD relaxed them, and then, with every mass set to 25 u, melted the middle of the stack at 5000 K, held it at 3200 K for 4.5 ps, cooled it to 1400 K in 9 ps and then to 100 K, and relaxed it. r²SCAN at 500 eV (PAW, Γ point, dipole correction) then relaxed it for up to 12 steps, towards 0.12 eV/Å. Atoms tagged 0 stayed where the potentials put them, and those tagged 2 moved as one body. The undoped stacks' and crystalline oxides' values were calculated beforehand in the DFT code, with the same PAW files. A threshold shift is the vacuum step of a blank, which is the same stack with a layer of HfO₂, less this stack's.", "check_against_measurements": "This method missed its check: for six elements, differences between mean shifts were 0.32 V off, where 0.25 was allowed and predicting no change gives 0.44. That supports a large change's direction, and not its size. The other quantities are unchecked. No measured shift was compared for Be. No measured shift was compared for Nb.", "limits": "There is no silicon channel, gate metal or fixed charge, and the layer was put at the interface by hand. The potentials have no explicit long-range electrostatics. PET-MAD's energies favour large dipoles more than r²SCAN's do, so it probably exaggerates differences between layers. The slab's free faces can set its gap. The melt's height is fixed by an assumed volume for each oxide, which the added thickness mostly repeats.", "note": "This is one small glass. Its step scatters from glass to glass by 0.6 to 1.2 V, depending on the layer, so only the mean of many is a prediction. A state's shares are as the DFT code divides it among the atoms, and another division would give other shares.", "zero_of_the_shifts": "The blank only adds HfO₂ to HfO₂, which should shift nothing, yet its vacuum step lies 0.26 ± 0.05 V from that of the stack with no layer, for an unknown cause. So the zero of these shifts is unsure by about that much, and those from the blank were mostly more negative than the measured ones. This layer's mean shift is negative from the blank and positive from the stack with no layer, so the calculation doesn't show which way it moves a threshold.", "threshold_shift_of_all_cells_V": {"mean": -0.161, "standard_error": 0.064, "cells": 128, "mean_from_the_stack_with_no_layer": 0.104}, "r2SCAN": {"vacuum_step_hafnia_less_silica_eV": -1.45, "slab_gap_eV": 3.206, "highest_filled_state_shares": {"Si": 0.0, "O": 0.94, "Hf": 0.06, "Nb": 0.0, "Be": 0.0}, "lowest_empty_state_shares": {"Si": 0.0, "O": 0.29, "Hf": 0.03, "Nb": 0.68, "Be": 0.0}, "threshold_shift_V": -0.467, "largest_force_left_eV_per_angstrom": 0.092, "dopants": {"Be": {"effective_coordination_number": 2.9, "oxygen_bond_angstrom": 1.549, "share_of_its_oxygens_on_Si": 0.33, "share_of_its_oxygens_on_Hf": 1.0}, "Nb": {"effective_coordination_number": 4.36, "oxygen_bond_angstrom": 1.894, "share_of_its_oxygens_on_Si": 0.13, "share_of_its_oxygens_on_Hf": 0.7}}, "Si_O_Si_bridges": 43, "oxygens_on_one_Si": 10, "O_O_bonds": 0}, "structure_from_the_learned_potentials": {"cell_angstrom": [10.5, 10.5, 29.0], "elements": "Si Si O O Si O Si O O O O O Si O O O Si O O O O Si O O Si O O O O O Si O O O O O O Si O O Si O O O Si O O O O O O Si O Si O O O Si O Si Si O Si Si Si Si Si O Si O Si O O O O Hf O Hf O O Hf O O Hf Hf Hf O Hf Hf O Hf O O O O O O O O Hf Hf O O O Hf Hf O Hf O O O O O Hf O O Hf Hf O O O Hf O O O O O Hf O O O Hf Hf O O O O Hf Hf Hf O O O O O O Nb Nb O O O Be Nb O O Nb O O O Nb O O O Nb O O Be O O", "tags": "1110110010101001010011110011100110001110111001110010000001111010000001102221222211111211211112222121222122122211211222111121112111222122112121211111111111111111111111111", "positions_angstrom": [[0.649, 7.216, 12.618], [10.122, 4.927, 11.122], [9.674, 7.814, 9.743], [8.092, 8.083, 7.631], [0.214, 2.979, 8.968], [9.16, 6.642, 17.912], [3.524, 4.917, 7.657], [3.116, 3.634, 6.712], [1.8, 8.886, 9.774], [4.098, 6.416, 5.165], [3.952, 2.996, 11.115], [0.769, 2.7, 5.736], [0.266, 8.846, 10.376], [2.774, 8.664, 6.135], [2.64, 6.227, 7.298], [7.596, 1.437, 9.609], [5.498, 5.743, 5.797], [0.251, 4.456, 9.669], [1.29, 6.825, 5.209], [4.812, 10.078, 5.729], [4.45, 8.524, 10.03], [4.374, 4.469, 10.565], [10.184, 4.131, 12.516], [3.451, 0.413, 10.582], [6.309, 0.128, 5.923], [5.06, 5.32, 7.304], [5.192, 8.493, 12.488], [3.911, 5.434, 11.779], [3.477, 4.692, 9.242], [6.863, 2.955, 7.366], [2.055, 2.389, 6.692], [5.117, 1.919, 9.082], [0.329, 4.677, 17.156], [10.346, 6.828, 7.55], [1.585, 2.335, 8.25], [8.13, 5.674, 8.644], [0.48, 1.169, 12.614], [7.207, 0.638, 10.985], [5.808, 1.238, 11.549], [6.619, 6.899, 5.741], [10.006, 1.032, 11.344], [10.216, 2.217, 10.282], [6.594, 7.04, 10.546], [3.594, 10.123, 8.164], [2.75, 7.057, 5.904], [8.5, 5.24, 11.059], [5.985, 4.593, 10.2], [6.887, 9.568, 10.727], [6.418, 1.572, 5.164], [9.166, 7.465, 5.309], [8.475, 0.918, 11.939], [3.431, 10.082, 6.558], [10.021, 4.987, 5.799], [7.791, 7.989, 6.024], [2.642, 0.963, 6.194], [6.151, 4.342, 5.19], [6.517, 0.387, 7.508], [5.791, 8.389, 10.952], [10.165, 10.318, 10.271], [3.27, 9.582, 9.645], [4.548, 1.607, 10.58], [9.66, 3.036, 7.719], [7.259, 5.615, 10.097], [9.029, 7.041, 8.471], [10.364, 6.546, 5.939], [6.956, 3.012, 5.733], [6.589, 1.735, 8.394], [8.534, 3.008, 5.337], [9.867, 3.431, 6.144], [9.197, 2.99, 14.657], [8.18, 6.741, 16.607], [7.341, 9.453, 5.471], [6.007, 7.345, 23.83], [8.399, 9.094, 21.823], [3.199, 0.344, 23.777], [5.549, 2.211, 18.958], [5.678, 2.095, 22.019], [9.816, 0.341, 22.308], [6.006, 0.345, 23.83], [3.15, 9.096, 21.82], [7.15, 10.177, 17.407], [7.935, 0.305, 15.569], [1.867, 0.147, 19.769], [2.61, 2.044, 19.801], [1.182, 0.566, 14.332], [7.151, 9.094, 23.407], [5.547, 9.102, 16.968], [8.596, 2.284, 19.577], [4.565, 7.345, 22.303], [4.262, 3.631, 20.129], [2.376, 8.62, 19.89], [1.615, 4.921, 14.34], [9.656, 7.178, 20.288], [5.678, 5.594, 22.018], [3.149, 2.096, 21.821], [0.757, 0.342, 23.833], [3.149, 5.598, 21.821], [4.217, 6.593, 14.458], [8.447, 3.846, 23.782], [10.429, 5.607, 19.074], [1.903, 5.592, 23.408], [6.006, 3.846, 23.832], [0.428, 9.093, 22.02], [0.509, 8.82, 19.0], [7.152, 5.594, 23.408], [1.902, 2.092, 23.408], [8.448, 2.451, 17.462], [7.152, 2.094, 23.408], [0.757, 3.843, 23.836], [3.198, 3.845, 23.776], [9.592, 0.368, 20.187], [4.248, 7.367, 20.201], [8.399, 2.096, 21.824], [5.337, 7.736, 18.4], [6.977, 3.315, 19.729], [3.199, 7.345, 23.779], [9.815, 7.342, 22.308], [4.566, 3.846, 22.304], [4.397, 0.889, 20.064], [9.731, 3.964, 20.055], [4.449, 5.909, 18.118], [3.322, 5.405, 19.693], [0.427, 5.593, 22.021], [10.294, 9.887, 14.848], [2.556, 9.928, 13.301], [1.706, 6.653, 19.519], [0.426, 2.093, 22.023], [3.852, 10.381, 16.842], [1.906, 4.052, 19.164], [4.186, 3.716, 14.138], [0.759, 7.342, 23.833], [1.904, 9.091, 23.407], [9.815, 3.842, 22.309], [0.672, 1.983, 18.528], [8.448, 7.345, 23.783], [8.448, 0.343, 23.781], [8.167, 8.322, 16.109], [8.95, 8.922, 19.699], [4.566, 0.346, 22.305], [10.099, 4.856, 14.378], [5.677, 9.096, 22.017], [9.208, 10.074, 17.824], [8.399, 5.597, 21.823], [7.093, 0.813, 19.103], [0.606, 6.208, 11.356], [0.317, 8.651, 11.988], [7.964, 2.23, 15.685], [0.523, 0.075, 18.206], [3.575, 1.268, 15.308], [5.538, 3.668, 17.352], [6.335, 2.8, 15.012], [8.945, 9.487, 15.377], [3.644, 8.487, 13.644], [1.015, 2.21, 15.674], [8.558, 5.612, 15.533], [1.531, 3.273, 17.09], [7.097, 8.6, 18.976], [3.33, 1.938, 17.905], [10.158, 6.768, 13.77], [4.542, 2.813, 15.797], [1.712, 10.35, 16.827], [3.534, 8.914, 18.34], [3.1, 4.026, 16.414], [3.299, 5.284, 13.619], [2.231, 7.233, 13.09], [3.717, 9.02, 15.377], [5.658, 5.187, 17.446], [6.63, 6.408, 17.216], [5.591, 1.121, 17.037]]}, "structure_after_r2SCAN": {"cell_angstrom": [10.5, 10.5, 29.0], "elements": "Si Si O O Si O Si O O O O O Si O O O Si O O O O Si O O Si O O O O O Si O O O O O O Si O O Si O O O Si O O O O O O Si O Si O O O Si O Si Si O Si Si Si Si Si O Si O Si O O O O Hf O Hf O O Hf O O Hf Hf Hf O Hf Hf O Hf O O O O O O O O Hf Hf O O O Hf Hf O Hf O O O O O Hf O O Hf Hf O O O Hf O O O O O Hf O O O Hf Hf O O O O Hf Hf Hf O O O O O O Nb Nb O O O Be Nb O O Nb O O O Nb O O O Nb O O Be O O", "tags": "1110110010101001010011110011100110001110111001110010000001111010000001102221222211111211211112222121222122122211211222111121112111222122112121211111111111111111111111111", "positions_angstrom": [[1.002, 6.987, 12.668], [10.204, 4.829, 11.135], [9.738, 7.665, 9.796], [8.092, 8.083, 7.631], [0.212, 2.91, 8.955], [10.063, 6.146, 17.997], [3.524, 4.917, 7.657], [3.116, 3.634, 6.712], [1.9, 8.757, 9.796], [4.098, 6.416, 5.165], [4.036, 2.936, 11.145], [0.769, 2.7, 5.736], [0.378, 8.654, 10.436], [2.774, 8.664, 6.135], [2.64, 6.227, 7.298], [7.628, 1.451, 9.588], [5.498, 5.743, 5.797], [0.261, 4.361, 9.672], [1.29, 6.825, 5.209], [4.812, 10.078, 5.729], [4.566, 8.514, 9.998], [4.517, 4.37, 10.511], [10.28, 3.908, 12.458], [3.483, 0.35, 10.595], [6.309, 0.128, 5.923], [5.06, 5.32, 7.304], [5.49, 8.343, 12.426], [4.242, 5.347, 11.773], [3.55, 4.657, 9.249], [6.863, 2.955, 7.366], [2.055, 2.389, 6.692], [5.125, 1.888, 9.098], [1.193, 4.066, 17.28], [10.346, 6.828, 7.55], [1.585, 2.335, 8.25], [8.13, 5.674, 8.644], [0.647, 0.913, 12.511], [7.29, 0.586, 10.936], [5.874, 1.123, 11.528], [6.619, 6.899, 5.741], [10.1, 0.874, 11.3], [10.282, 2.04, 10.218], [6.679, 6.956, 10.476], [3.594, 10.123, 8.164], [2.75, 7.057, 5.904], [8.593, 5.181, 11.078], [6.12, 4.456, 10.136], [7.018, 9.518, 10.603], [6.418, 1.572, 5.164], [9.166, 7.465, 5.309], [8.565, 0.831, 11.894], [3.431, 10.082, 6.558], [10.021, 4.987, 5.799], [7.791, 7.989, 6.024], [2.642, 0.963, 6.194], [6.151, 4.342, 5.19], [6.517, 0.387, 7.508], [5.94, 8.333, 10.852], [10.228, 10.102, 10.314], [3.332, 9.523, 9.642], [4.596, 1.526, 10.599], [9.66, 3.036, 7.719], [7.353, 5.529, 10.095], [9.029, 7.041, 8.471], [10.364, 6.546, 5.939], [6.956, 3.012, 5.733], [6.589, 1.735, 8.394], [8.534, 3.008, 5.337], [9.867, 3.431, 6.144], [10.166, 2.354, 14.74], [9.033, 6.188, 16.73], [7.341, 9.453, 5.471], [6.945, 6.687, 23.871], [9.337, 8.436, 21.864], [4.137, -0.314, 23.819], [6.465, 1.638, 18.998], [6.616, 1.437, 22.06], [10.754, -0.317, 22.349], [6.944, -0.313, 23.872], [4.088, 8.437, 21.862], [8.004, 9.617, 17.487], [8.726, -0.241, 15.616], [2.745, -0.467, 19.864], [3.505, 1.41, 19.861], [1.515, 0.306, 14.16], [8.089, 8.436, 23.449], [6.376, 8.571, 17.007], [9.508, 1.656, 19.63], [5.503, 6.686, 22.345], [5.193, 3.019, 20.173], [3.268, 8.015, 19.927], [2.182, 4.39, 14.188], [10.584, 6.525, 20.346], [6.616, 4.936, 22.059], [4.087, 1.438, 21.862], [1.695, -0.317, 23.875], [4.087, 4.94, 21.862], [4.571, 6.345, 14.472], [9.385, 3.187, 23.823], [11.349, 4.984, 19.15], [2.841, 4.934, 23.45], [6.944, 3.188, 23.873], [1.366, 8.435, 22.062], [1.416, 8.188, 19.032], [8.09, 4.936, 23.45], [2.84, 1.434, 23.449], [9.324, 1.856, 17.488], [8.089, 1.435, 23.45], [1.695, 3.184, 23.877], [4.136, 3.186, 23.818], [10.505, -0.314, 20.214], [5.167, 6.742, 20.243], [9.337, 1.437, 21.865], [6.186, 7.188, 18.442], [7.919, 2.734, 19.747], [4.137, 6.687, 23.821], [10.753, 6.684, 22.35], [5.504, 3.187, 22.345], [5.315, 0.282, 20.06], [10.663, 3.331, 20.116], [5.296, 5.347, 18.134], [4.238, 4.789, 19.735], [1.365, 4.934, 22.063], [11.006, 9.392, 14.865], [3.007, 9.75, 13.364], [2.622, 6.032, 19.574], [1.364, 1.435, 22.064], [4.734, 9.928, 16.898], [2.815, 3.437, 19.24], [5.029, 3.541, 14.114], [1.697, 6.684, 23.874], [2.842, 8.433, 23.448], [10.753, 3.184, 22.35], [1.536, 1.382, 18.59], [9.386, 6.687, 23.824], [9.386, -0.315, 23.822], [8.984, 7.732, 16.161], [9.859, 8.229, 19.683], [5.504, -0.312, 22.346], [10.667, 4.423, 14.313], [6.615, 8.437, 22.059], [10.083, 9.451, 17.836], [9.337, 4.938, 21.864], [8.006, 0.232, 19.197], [0.793, 6.011, 11.389], [0.527, 8.405, 12.042], [8.814, 1.675, 15.724], [1.387, -0.528, 18.283], [4.657, 0.907, 15.357], [6.412, 3.146, 17.343], [7.266, 2.374, 14.956], [9.704, 8.916, 15.446], [4.049, 8.232, 13.646], [1.928, 1.609, 15.717], [9.316, 4.981, 15.695], [2.414, 2.681, 17.156], [7.955, 8.027, 19.018], [4.182, 1.37, 17.97], [10.675, 6.391, 13.893], [5.464, 2.48, 15.702], [2.626, 9.79, 16.975], [4.412, 8.354, 18.39], [3.9, 3.515, 16.42], [3.874, 4.931, 13.612], [2.587, 7.047, 13.065], [4.519, 8.77, 15.3], [6.532, 4.651, 17.521], [7.506, 5.854, 17.34], [6.55, 0.59, 17.134]]}, "run_times": ["melt and quench of 2 cells with the learned potential PET-MAD, 64 runs (169 atoms): 3,645 to 6,798 s each on 4 vCPUs (AMD EPYC).", "r²SCAN relaxation, 128 runs (169 atoms): 113 to 1,267 s each on 16 vCPUs (AMD EPYC, Intel Xeon).", "HSE06 single point, 4 runs (169 atoms): 490 to 841 s each on 16 vCPUs (AMD EPYC, Intel Xeon)."]}